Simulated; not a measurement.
{"formula": "Zr2PdPtSn2", "space_group": "Pm", "property": "Mössbauer parameters", "of": {"nucleus": "119Sn"}, "method": {"name": "r²SCAN", "program": "dft", "known_error": "In our tests its isomer shifts missed 27 measured ones by 0.12 mm/s on average, and its splittings were typically a quarter off, and too large for tin(II)."}, "notes": ["The parameters are for atoms at rest. Velocities are for the γ ray of 23.87 keV. The splitting has the sign of eQVzz, for the excited level's tabulated quadrupole moment Q of −132 mb (Stone, IAEA, INDC(NDS)-0833, 2021). A site's number counts its element's sites in the structure's order.", "The isomer shift is against CaSnO₃ or SnO₂, from the density at the nucleus by a straight line that is fitted to the measured shifts of 27 sites. How well it ranks similar crystals hasn't been tested.", "Spin–orbit coupling is left out, which can move the gradients at and beside Pt and Sn. In our tests it moved some heavy elements' by next to nothing, and Bi's in Bi₂Se₃ by over half.", "Where the asymmetry is near 1, the signs and Vzz's axis say little.", "The remaining notes are on the crystal's structure and ground state.", "In an intermetallic compound, boride, carbide or silicide of a transition metal, the gap in r²SCAN can be too wide as well as too narrow."], "values": {"sites": {"Sn1": {"isomer_shift_mm_per_s": 1.54, "quadrupole_splitting_mm_per_s": -0.18, "Vzz_1e21_V_per_m2": 2.2, "asymmetry": 0.14, "Vzz_axis": "towards a neighbouring Pt"}, "Sn2": {"isomer_shift_mm_per_s": 1.52, "quadrupole_splitting_mm_per_s": -0.25, "Vzz_1e21_V_per_m2": 2.67, "asymmetry": 0.91, "Vzz_axis": "along b"}, "Sn3": {"isomer_shift_mm_per_s": 1.52, "quadrupole_splitting_mm_per_s": 0.25, "Vzz_1e21_V_per_m2": -2.76, "asymmetry": 0.83, "Vzz_axis": "at 34° to its shortest bond (to Pd)"}, "Sn4": {"isomer_shift_mm_per_s": 1.51, "quadrupole_splitting_mm_per_s": 0.19, "Vzz_1e21_V_per_m2": -2.31, "asymmetry": 0.04, "Vzz_axis": "towards a neighbouring Pd"}, "Sn5": {"isomer_shift_mm_per_s": 1.52, "quadrupole_splitting_mm_per_s": 0.26, "Vzz_1e21_V_per_m2": 2.73, "asymmetry": 0.98}, "Sn6": {"isomer_shift_mm_per_s": 1.49, "quadrupole_splitting_mm_per_s": -0.03, "Vzz_1e21_V_per_m2": 0.36, "asymmetry": 0.1, "Vzz_axis": "at 38° to its shortest bond (to Pt)"}, "Sn7": {"isomer_shift_mm_per_s": 1.54, "quadrupole_splitting_mm_per_s": -0.19, "Vzz_1e21_V_per_m2": 2.32, "asymmetry": 0.14, "Vzz_axis": "towards a neighbouring Pt"}, "Sn8": {"isomer_shift_mm_per_s": 1.54, "quadrupole_splitting_mm_per_s": -0.22, "Vzz_1e21_V_per_m2": 2.59, "asymmetry": 0.24, "Vzz_axis": "towards a neighbouring Pt"}}, "mean_isomer_shift_mm_per_s": 1.52}, "structure": {"cell": {"a": 7.8, "b": 4.503, "c": 14.933, "beta": 100.01}, "sites": [["Zr", "1a", 0, 0, 0], ["Zr", "1a", 0.2494, 0, 0.7497], ["Zr", "1a", 0.4988, 0, 0.499], ["Zr", "1a", 0.7494, 0, 0.2496], ["Zr", "1b", 0.2479, 0.5, 0.2491], ["Zr", "1b", 0.4974, 0.5, 0.9989], ["Zr", "1b", 0.7477, 0.5, 0.7491], ["Zr", "1b", 0.9981, 0.5, 0.499], ["Pd", "1a", 0.436, 0, 0.3114], ["Pd", "1a", 0.6859, 0, 0.0619], ["Pd", "1a", 0.936, 0, 0.8119], ["Pd", "1b", 0.9359, 0.5, 0.3116], ["Pt", "1a", 0.1863, 0, 0.562], ["Pt", "1b", 0.1865, 0.5, 0.0621], ["Pt", "1b", 0.4361, 0.5, 0.8116], ["Pt", "1b", 0.6858, 0.5, 0.5619], ["Sn", "1a", 0.1234, 0, 0.3732], ["Sn", "1a", 0.3762, 0, 0.1252], ["Sn", "1a", 0.6262, 0, 0.8753], ["Sn", "1a", 0.8741, 0, 0.6253], ["Sn", "1b", 0.1211, 0.5, 0.8738], ["Sn", "1b", 0.3731, 0.5, 0.624], ["Sn", "1b", 0.6229, 0.5, 0.3729], ["Sn", "1b", 0.8714, 0.5, 0.1246]], "relaxed_in": "r²SCAN", "starting_structure": "a calculated one from the Open Quantum Materials Database"}, "ground_state": {"method": "r²SCAN", "program": "dft", "energy_above_hull_meV_per_atom": 1, "magnetic_order": "none"}, "notes_on_the_results": {"notes": ["At Sn5 the asymmetry is so near 1 that the quadrupole splitting and Vzz have no sign.", "By Löwdin's projections, Sn2's valence shell holds 1.39 s and 3.16 p electrons, of which the p orbital along the axis of Vzz holds 1.04 electrons, and the two across it 1.06 each on average; Sn3's valence shell holds 1.39 s and 3.18 p electrons, of which the p orbital along the axis of Vzz holds 1.08 electrons, and the two across it 1.05 each on average; Sn5's valence shell holds 1.39 s and 3.18 p electrons, of which the p orbital along the axis of Vzz holds 1.04 electrons, and the two across it 1.07 each on average. These counts move charge from anions to cations, so they compare only between sites with like neighbours, and to about 0.03 electron. In our tests an imbalance of under 0.2 electron followed the gradient poorly. In a few test crystals an s electron was worth about +3.6 mm/s of shift, and a p electron −0.4."]}, "run_times": {"this_property": ["r²SCAN single point with electric field gradients (24 atoms, 64 k-points): 31 s on 16 vCPUs (AMD EPYC).", "r²SCAN single point (24 atoms, 64 k-points): 36 s on 16 vCPUs (AMD EPYC).", "Together these used 18 vCPU-minutes."]}}